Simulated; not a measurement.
{"formula": "Mg2NbN3", "space_group": "C2/c", "property": "point defect", "of": {"defect": "O on N's site", "site": ["N", "4e", 0, 0.0995, 0.25]}, "method": {"name": "HSE06 supercell at one k-point, with the atoms held where r²SCAN left them after a search in PBEsol, and corrected for its size", "program": "VASP 6.6.1, with our DFT code for the band gap and the permittivities, and pydefect 0.10.1 for the correction"}, "notes": ["Charges from +1 to −1 were calculated, in a supercell of 72 atoms whose images lie 9.5 Å apart. There, at one mean-value k-point, away from Γ, VASP relaxed eleven defect structures with PBEsol, and then, with r²SCAN, the best at each charge that the defect held. A relaxation stops, often at its first step in the second functional, once it is predicted to gain under 4 meV more in the first or 8 meV in the second, and that gain is counted. One that runs out of steps may have up to 50 meV left. The size correction (after Kumagai and Oba) uses a static permittivity of 11 to 76 by axis. Of two sites it is on the one that is lowest at a charge of +1, by 0.19 eV in PBEsol. Its other charges were started only there, and on another site its levels may differ.", "Only the nearest neighbours are listed, so longer bonds may be left out.", "The remaining notes are on the crystal's structure and ground state.", "The gap in r²SCAN is typically 20 to 30% too narrow, by our tests."], "caution": "Some of these results are doubtful; see the notes after them.", "structure": {"cell": {"a": 9.485, "b": 6.153, "c": 5.7, "beta": 117.83}, "sites": [["Mg", "8f", 0.1649, 0.0806, 0.0772], ["Nb", "4e", 0, 0.4106, 0.25], ["N", "4e", 0, 0.0995, 0.25], ["N", "8f", 0.1563, 0.4303, 0.0736]], "relaxed_in": "r²SCAN", "starting_structure": "a calculated one from the Materials Project"}, "values": {"host_band_gap_eV": 2.31, "stable_charges": [1, 0], "further_charges_may_be_stable": true, "transition_levels": [{"charges": "+1/0", "above_valence_band_eV": null, "below_conduction_band_eV": null}]}, "ground_state": {"method": "r²SCAN", "program": "our DFT code", "energy_above_hull_meV_per_atom": 0, "magnetic_order": "none"}, "notes_on_the_results": {"notes": ["VASP then ran HSE06 on two of the defect's structures and on the perfect cell, with the atoms held. Those are the states that were stable in r²SCAN or might become so, and the hybrid hasn't tested any other charge. The valence-band top is the perfect cell's highest level, moved by r²SCAN's step from its k-point to the true top, and the gap of 2.3 eV is HSE06's by our DFT code.", "A carrier is widely spread in the hybrid. In so small a cell its exchange with itself and the size correction then make its level too deep, so that isn't settled.", "As the Fermi level rises through the gap, the defect's charge goes from +1 to 0. (+1/0) isn't settled, and came out 2.10 eV above the valence-band top and 0.21 eV below the conduction-band bottom. No negative state was found to be stable in the gap.", "Counting from the valence-band top, the study from r²SCAN's energies, in the same gap, has (+1/0) shallow, about 0.02 eV from the conduction-band bottom by a hydrogen-like model.", "At a charge of +1, it has 1 Nb at 2.03 Å and 4 Mg at 2.09 to 2.26 Å, where N had 1 Nb at 1.91 Å and 4 Mg at 2.10 to 2.21 Å. At a charge of 0, with one unpaired electron and 60% of the atoms' spin on four Nb, it has 1 Nb at 2.05 Å and 4 Mg at 2.08 to 2.25 Å, where N had 1 Nb at 1.91 Å and 4 Mg at 2.10 to 2.21 Å.", "At a charge of 0 a carrier has a wide orbital, which in so small a cell gains up to 0.15 eV too much by exchange with itself, so it may be bound that much less.", "At a charge of −1 the extra electrons spread widely from each of the search's usual starting structures that settled in PBEsol, whose conduction band lies too low. So four distorted starting structures were relaxed again at a k-point where that band lies 0.45 eV higher. None gave a settled structure with those electrons localised in the gap. A DX centre isn't ruled out."], "on_the_method": {"known_error": "Twenty donors' levels were 0.13 eV from measured ones on average, but the eight deeper than 0.1 eV were 0.3 off and the worst 1.2."}}, "run_times": {"this_property": ["Our DFT code, r²SCAN single point (12 atoms, 60 k-points): 6 s on 4 vCPUs (Intel Xeon 6975P-C).", "Our DFT code, HSE06 single point with band energies (12 atoms, 60 k-points, bands at 5 k-points): 46 s on 16 vCPUs (AMD EPYC).", "Our DFT code, r²SCAN single point with band energies (12 atoms, 5×5×5 k-mesh, bands at 4 k-points): 9 s on 4 vCPUs (AMD EPYC).", "Our DFT code, r²SCAN DFPT Γ-point phonons, permittivity and Born charges with their ground state (12 atoms, 105 k-points, further k-points of its own for the field's response): 44 s on 16 vCPUs (Intel Xeon).", "pydefect, finite-size charge corrections, 11 runs: 2 to 4 s each on 4 vCPUs (AMD EPYC), summing to 31 s.", "Its runs, timed or not, include those on the perfect crystal, and the semilocal search for the defect's structures."]}}